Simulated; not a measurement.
{"series": "recombinative desorption, as the cover of the other sites changes (reaction: Cl* + H* → HCl(g); crystal: Ge; face: (001)-2×1; a guest atom: with one As atom as the first atom's partner in its dimer; at neighbouring atoms of two dimers in one row (Ge–Cl and Ge–H))", "what_changes": "the cover of the other sites", "about": "These values are gathered from the members' own records, and the series may have further members that aren't given here. A pair of members is compared in the methods that have both. The methods disagree on it if two put it in opposite orders, each by more than any stated margin, and it's otherwise too close to tell if one is within that margin. Signs are counted likewise. A percentage is null where the mean size is within the margin. Agreement between methods doesn't show that they're right.", "quantities": [{"quantity": "the largest rise on the whole way from the reactants to the products, any desorption included, in eV", "methods_and_checks": ["Plane-wave PAW DFT on slabs in the DFT code, with no zero-point terms. A learned potential proposed the structures, r²SCAN+rVV10 converged them, and any other method is a single point on those. This sort of step missed our check against measurements. Against 6 measured barriers to the desorption of H₂ from Si, Ge and diamond, and of HCl and HBr from Ge, with zero-point terms added and the lowest of our mechanisms for each, r²SCAN+rVV10 was off by 0.33 eV on average (15% of their mean size), and too high in 4. On the same structures the error was 0.34 eV (15%) in HSE06-D3(BJ), 0.43 eV (19%) in rev-vdW-DF2, 0.49 eV (21%) in RPBE. Of 8 differences over 0.3 eV between those cases, r²SCAN+rVV10 had the right sign in 8, and was off by 0.63 eV (39%) on average. Most of the references rest on desorption peaks with an assumed prefactor, and are uncertain by about 15%. The largest misses, on diamond, are each for one mechanism. RPBE has no dispersion term, so can put a state that dispersion binds, as it does a large adsorbed molecule, far too high. The methods' agreement is therefore also counted without it."], "members": [{"member": "H", "note": "No saddle was found.", "r²SCAN+rVV10": 2.3, "HSE06-D3(BJ)": 2.28, "rev-vdW-DF2": 1.85, "RPBE": 1.57}, {"member": "none", "note": "No saddle was found.", "r²SCAN+rVV10": 2.05, "HSE06-D3(BJ)": 2.01, "rev-vdW-DF2": 1.67, "RPBE": 1.39}], "agreement": {"margin": 0.03, "all methods but RPBE": {"on_each_member's_sign": {"agree": 2, "disagree": 0}, "on_each_pair's_order": {"agree": 1, "disagree": 0}}, "all methods": {"on_each_member's_sign": {"agree": 2, "disagree": 0}, "on_each_pair's_order": {"agree": 1, "disagree": 0}}, "HSE06-D3(BJ) against r²SCAN+rVV10": {"on_each_member's_sign": {"agree": 2, "disagree": 0}, "on_each_pair's_order": {"agree": 1, "disagree": 0}, "mean_difference": -0.03, "mean_absolute_difference_as_percent_of_the_mean_size": 1.4, "mean_absolute_difference_in_changes_between_members_as_percent_of_their_mean_size": 8.0}, "rev-vdW-DF2 against r²SCAN+rVV10": {"on_each_member's_sign": {"agree": 2, "disagree": 0}, "on_each_pair's_order": {"agree": 1, "disagree": 0}, "mean_difference": -0.415, "mean_absolute_difference_as_percent_of_the_mean_size": 19.1, "mean_absolute_difference_in_changes_between_members_as_percent_of_their_mean_size": 28.0}, "RPBE against r²SCAN+rVV10": {"on_each_member's_sign": {"agree": 2, "disagree": 0}, "on_each_pair's_order": {"agree": 1, "disagree": 0}, "mean_difference": -0.695, "mean_absolute_difference_as_percent_of_the_mean_size": 32.0, "mean_absolute_difference_in_changes_between_members_as_percent_of_their_mean_size": 28.0}}}, {"quantity": "the reaction energy, in eV", "methods_and_checks": ["Plane-wave PAW DFT on slabs in the DFT code, with no zero-point terms. A learned potential proposed the structures, r²SCAN+rVV10 converged them, and any other method is a single point on those. This sort of step missed our check against measurements. Against 6 measured barriers to the desorption of H₂ from Si, Ge and diamond, and of HCl and HBr from Ge, with zero-point terms added and the lowest of our mechanisms for each, r²SCAN+rVV10 was off by 0.33 eV on average (15% of their mean size), and too high in 4. On the same structures the error was 0.34 eV (15%) in HSE06-D3(BJ), 0.43 eV (19%) in rev-vdW-DF2, 0.49 eV (21%) in RPBE. Of 8 differences over 0.3 eV between those cases, r²SCAN+rVV10 had the right sign in 8, and was off by 0.63 eV (39%) on average. Most of the references rest on desorption peaks with an assumed prefactor, and are uncertain by about 15%. The largest misses, on diamond, are each for one mechanism. RPBE has no dispersion term, so can put a state that dispersion binds, as it does a large adsorbed molecule, far too high. The methods' agreement is therefore also counted without it."], "members": [{"member": "H", "r²SCAN+rVV10": 2.3, "HSE06-D3(BJ)": 2.28, "rev-vdW-DF2": 1.85, "RPBE": 1.57}, {"member": "none", "r²SCAN+rVV10": 2.05, "HSE06-D3(BJ)": 2.01, "rev-vdW-DF2": 1.67, "RPBE": 1.39}], "agreement": {"margin": 0.03, "all methods but RPBE": {"on_each_member's_sign": {"agree": 2, "disagree": 0}, "on_each_pair's_order": {"agree": 1, "disagree": 0}}, "all methods": {"on_each_member's_sign": {"agree": 2, "disagree": 0}, "on_each_pair's_order": {"agree": 1, "disagree": 0}}, "HSE06-D3(BJ) against r²SCAN+rVV10": {"on_each_member's_sign": {"agree": 2, "disagree": 0}, "on_each_pair's_order": {"agree": 1, "disagree": 0}, "mean_difference": -0.03, "mean_absolute_difference_as_percent_of_the_mean_size": 1.4, "mean_absolute_difference_in_changes_between_members_as_percent_of_their_mean_size": 8.0}, "rev-vdW-DF2 against r²SCAN+rVV10": {"on_each_member's_sign": {"agree": 2, "disagree": 0}, "on_each_pair's_order": {"agree": 1, "disagree": 0}, "mean_difference": -0.415, "mean_absolute_difference_as_percent_of_the_mean_size": 19.1, "mean_absolute_difference_in_changes_between_members_as_percent_of_their_mean_size": 28.0}, "RPBE against r²SCAN+rVV10": {"on_each_member's_sign": {"agree": 2, "disagree": 0}, "on_each_pair's_order": {"agree": 1, "disagree": 0}, "mean_difference": -0.695, "mean_absolute_difference_as_percent_of_the_mean_size": 32.0, "mean_absolute_difference_in_changes_between_members_as_percent_of_their_mean_size": 28.0}}}]}